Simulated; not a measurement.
{"formula": "CrPt5", "space_group": "Cmmm", "property": "magnetic ground state among collinear orders", "method": {"name": "r²SCAN", "program": "dft", "known_error": "On metals of V to Ni other than oxides and halides in our tests, it told rightly whether a magnet has a net moment or is an antiferromagnet in 82 of 96, made strong magnets' net moments 14% too large on average, and gave moments to 13 of 22 that have no magnetic order. Its competing phases and elements may have used any of our builds. Put on one zero, their energies agreed within 0.13 meV per atom in nine of ten, but about one magnetic run in fifty ended in another state."}, "notes": ["The moments are spins alone, and a site's is that within a sphere whose radius is about 0.4 of its atom's shortest bond.", "A label such as Pt1 counts that element's sites, in the structure's order.", "The values with spin–orbit coupling rest on a further run, with no atom moved and the spins started along c. All the others leave it out.", "Plain r²SCAN's moments in the antiferromagnetic metals that we tested were about right where the measured ones are large, but 1 to 2 μB too high where those are about 2 μB or less. Plain r²SCAN also gives moments, small or large, to many metals that have no magnetic order."], "caution": "Some of these results are doubtful; see the notes after them.", "values": {"magnetic_order": "antiferromagnetic", "kind_of_order_is_decided_in_this_method": true, "net_moment_μB_per_formula_unit": 0.0, "site_moments_μB": {"Cr": [2.99, -2.99], "Pt1": [0.15, -0.15], "Pt2": [0.05, -0.05]}, "with_spin_orbit": {"sizes_of_spin_moments_μB": {"Cr": 2.99, "Pt": {"from": 0.01, "to": 0.12}}}, "without_it_on_the_same_k_points": {"sizes_of_spin_moments_μB": {"Cr": 2.99, "Pt": {"from": 0.03, "to": 0.16}}}, "list_of_orders": [{"order": "the ground state's order (spins opposed in none of the Cr–Cr pairs at 3.89 Å, none at 3.93 Å and all at 6.19 Å)", "energy_meV_per_magnetic_atom": -19.4}, {"order": "spins opposed in all of the Cr–Cr pairs at 3.89 Å, all at 3.93 Å and half at 6.19 Å", "energy_meV_per_magnetic_atom": -6.6}, {"order": "spins opposed in none of the Cr–Cr pairs at 3.89 Å, all at 3.93 Å and none at 6.19 Å", "energy_meV_per_magnetic_atom": -6.0}, {"order": "parallel spins", "energy_meV_per_magnetic_atom": 0}]}, "structure": {"cell": {"a": 3.86, "b": 11.829, "c": 3.937}, "sites": [["Cr", "2a", 0, 0, 0], ["Pt", "2c", 0.5, 0, 0.5], ["Pt", "4i", 0, 0.3407, 0], ["Pt", "4j", 0, 0.1662, 0.5]], "relaxed_in": "r²SCAN", "starting_structure": "a calculated one from the Alexandria database"}, "ground_state": {"method": "r²SCAN", "program": "dft", "energy_above_hull_meV_per_atom": 0}, "notes_on_the_results": {"notes": ["By their coarse meshes of k-points, the list's energies can be several meV off.", "Spins are parallel out to 5.51 Å, and opposed in all of the Cr–Cr pairs at 6.22 Å and in all at 7.36 Å. The spins form alternating (010) layers, 5.9 Å apart.", "This is the lowest state found from seven collinear starts. The list's distances and energies, per Cr, are from rougher runs with fewer k-points, on the structure relaxed from parallel spins. With the two compared states relaxed and with the full k-points, this state lies 25 meV per Cr below parallel spins. The list leaves out further states, from +3.6 up."]}}